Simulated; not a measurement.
{"formula": "IrSi3", "space_group": "P6_3mc", "property": "sound speeds, the Debye temperature, and rough estimates of the thermal conductivity", "method": {"name": "Christoffel's equation for sound, starting from the crystal as relaxed in rVV10", "program": "VASP 6.6.1", "in_general": "The elastic constants, from strained cells in the ground state's own method, give the speeds and the Debye temperature. Cahill's model gives the conductivity of a glass, and Slack's formula a rough one for the crystal, with no scattering calculated and the anharmonicity guessed from Poisson's ratio. In our test on 51 measured crystals, with r²SCAN's elastic constants, Slack's was typically off by a factor of 2.6, either way. The ground state's own program gives the stresses. Our own scripts fit the elastic constants to them, and apply the published formulas."}, "caution": "Some of these results are doubtful; see the notes after them.", "values": {"longitudinal_sound_speed_of_a_polycrystal_in_km/s": null, "shear_sound_speed_of_a_polycrystal_in_km/s": null, "Debye_mean_of_the_sound_speeds_in_km/s": null, "highest_sound_speed_in_any_direction_in_km/s": null, "lowest_sound_speed_in_any_direction_in_km/s": null, "acoustic_impedance_of_a_polycrystal_in_MRayl": null, "Debye_temperature_from_the_elastic_constants_in_K": null, "least_lattice_thermal_conductivity_at_300_K_by_Cahill's_model_in_W/(m_K)": null, "lattice_thermal_conductivity_at_300_K_by_Slack's_formula_in_W/(m_K)": null}, "structure": {"cell": {"a": 4.803, "c": 6.573}, "sites": [["Ir", "2b", "1/3", "2/3", 0], ["Si", "6c", 0.1668, 0.8332, 0.3188]], "relaxed_in": "rVV10", "starting_structure": "a calculated one from the Materials Project"}, "notes_on_the_results": {"notes": ["Sound, from the elastic constants by VASP's rVV10: there are no speeds to give.", "Stiffness: a strain of about 2% moves atoms by up to 0.36 Å, too far for the stresses to be taken as linear in it, so there are no reliable elastic constants. The crystal is very soft along that motion, or unstable. Atoms of the site Si move furthest, one of them roughly along [011], under the strain ε₁ = −0.5%, ε₂ = −1.5%, ε₄ = −1.5%, ε₅ = +2.6%, ε₆ = −1.7% (x along a and y in the plane of a and b).", "A linear fit to the stresses all the same gives, in GPa, C₁₁ = 1.2, C₁₂ = 331, C₁₃ = 55.9, C₃₃ = 169, C₄₄ = 5.1 (atoms relaxed under strains of about 2%, x along a and y in the plane of a and b). By those the crystal would be mechanically unstable. These numbers may be far off, and don't count as results."]}, "run_times": {"this_calculation": ["The learned potential PET-OMat, finite-difference Hessian to precondition DFT's relaxation, 4 runs (8 atoms): 9 to 11 s each on 4 vCPUs (Intel Xeon), summing to 40 s.", "VASP, rVV10 relaxation in a fixed cell for the elastic constants, 4 runs (8 atoms, 2,156 k-points): from 4.0 min (3 steps) to 34 min (12 steps) on 16 vCPUs, summing to 72 min.", "Together these used 19 vCPU-hours."]}}